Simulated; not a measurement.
{"fragment": "CoCp(CO)2", "formula": "CoC7H5O2", "abbreviations": {"Cp": "cyclopentadienyl, C5H5"}, "face": "CoAl(110)", "about": "Part of a network of reactions for the thermal atomic layer deposition of CoAl on itself. The slab was cut from the crystal at rev-vdW-DF2's lattice (a = 2.839 Å), and is 6.2 Å thick, with its lowest 50% of atoms held and Al and Co outermost. It's the face that NiAl and RhAl have lowest in rev-vdW-DF2, and its surface energy is 5% above that of CoAl's own lowest, (210), at the middle of the film's range of chemical potentials. In rev-vdW-DF2's tests of this slab with Cl, CO and an adatom, a finer k-mesh than the energies' moved an energy of adsorption by up to 0.02 eV (0.8%), a wider cell (where the site was the same) by 0.006 eV (0.3%), and more held layers by 0.04 eV (1.9%), where the percentages are of those energies' mean size. The clean slab has no moment in rev-vdW-DF2, but r²SCAN+rVV10 has a magnetic state that is 41 meV an atom lower, which isn't used.", "method": "Plane-wave PAW DFT. rev-vdW-DF2 made the structures and vibrations, from starts that learned potentials proposed, and r²SCAN+rVV10, optB88-vdW and RPBE are single points on those structures. optB88-vdW is close kin to rev-vdW-DF2, so their agreement shows little, and RPBE has no dispersion, so it binds large fragments too weakly. A star marks what is adsorbed. Each fragment is alone in its cell on a clean face, where a film that grows is crowded and rough. Energies are electronic, with no zero-point energy unless they say so. The slab is Al56Co56, with its lowest 56 atoms held, in a cell of 1.60 nm² by 25 Å, with a dipole correction. Its k-mesh is 2×2 shifted for structures and 2×2 shifted for energies, which are extrapolated from a Gaussian smearing of 0.2 eV. Each energy had a search for lower electronic states. rev-vdW-DF2's also tested for a magnet, and the other methods have spin only where it found one. Free molecules and solids were relaxed in rev-vdW-DF2 too, in cells and meshes of their own, and each method has one cutoff for them and the slab. Atoms count as bonded within 1.22 times the sum of their covalent radii plus 0.1 Å, and hollows of different stacking aren't told apart. Wavenumbers are with the slab held still, so by the reduced mass the stretch of a bond to one of its atoms is too low, by up to about half where that atom is much the lighter.", "search": "The learned potential PET-MAD relaxed 112 starts, which were made by bringing the free molecule down onto the face, and as that could put its centre on the slab, 72 more that were docked. It then tried 96 changes to the lowest. Another learned potential relaxed 144 more starts. DFT relaxed 3 of the proposed structures.", "known_errors": ["Against 9 binding energies of H, O and small molecules on Ru, Rh and Ir, derived from measurements, the mean absolute error was 0.33 eV (29% of the mean size) in rev-vdW-DF2, 0.49 (43%) in r²SCAN+rVV10, 0.33 (29%) in optB88-vdW and 0.29 (25%) in RPBE. In rev-vdW-DF2, all of them were too strong. RPBE's error is mostly that of NH₃ and two alkanes, which it binds too weakly or not at all. In rev-vdW-DF2, 7 differences between them of over 0.2 eV (0.61 on average) were 25% off, and 100% had the right sign. So rev-vdW-DF2 missed our pass mark (0.2 eV and 25%, with differences under 50% off and 85% right in sign). Trends between faces are barely tested. No measured case had a halogen, a precursor or a large ligand, or was on Mo or a compound.", "In all 26 whole reactions that were checked against tabulated enthalpies (of metal halides, carbonyls and RuO₄), all four methods put the way from the gaseous precursor to the film too far uphill, by a mean 1.6 to 1.9 eV a molecule (47% to 57% of the mean size). Their spread doesn't show this error, and how it's shared among the steps is unknown.", "A random 75 early fragments were searched again, about three times as hard and from another seed. In rev-vdW-DF2 that found a state over 0.1 eV lower (3% of a mean formation energy) in 6 of them, by at most 0.8 eV. The larger ones among them had had about 50 to 65 starts on PET-MAD, where later ones have 112."], "first_starts_that_became_something_else_on_PET-MAD": {"CoCp(CO)* + CO*": 19, "Co(cyclo[CCHCHCHCH])(CO)* + CO* + H*": 3}, "adsorption_energy_eV": {"reaction": "CoCp(CO)2(g) → CoCp(CO)2*", "rev-vdW-DF2": -2.89, "r²SCAN+rVV10": -3.22, "optB88-vdW": -2.83, "RPBE": -1.26, "range": "1.96 eV, 77% of their mean size (0.39 eV without RPBE)", "signs": "agree"}, "formation_energy_eV": {"reaction": "Co(solid) + 7 CH4(g) + 2 H2O(g) → CoCp(CO)2* + 13.5 H2(g)", "rev-vdW-DF2": 6.86, "r²SCAN+rVV10": 8.0, "optB88-vdW": 6.74, "RPBE": 9.19, "range": "2.45 eV, 32% of their mean size (1.26 eV without RPBE)", "signs": "agree"}, "desorption": {"about": "Whole, by detailed balance with an ideal gas, assuming that every collision sticks with no barrier, on 15 sites a nm². It may react sooner. The adsorbate's atoms vibrate harmonically on a rigid slab, with imaginary modes and those under 50 cm⁻¹ raised to that, which understates the entropy of what is loosely bound.", "°C": [200, 300, 400], "rev-vdW-DF2_zero_point_change_on_adsorbing_eV": -0.02, "free_energy_of_adsorption_at_10_Pa_eV": {"rev-vdW-DF2": [-1.46, -1.17, -0.88], "r²SCAN+rVV10": [-1.79, -1.49, -1.2], "optB88-vdW": [-1.4, -1.1, -0.81], "RPBE": [0.17, 0.46, 0.75]}, "log10_rate_constant_per_s": {"rev-vdW-DF2": [-11.8, -6.5, -2.9], "r²SCAN+rVV10": [-15.3, -9.4, -5.3], "optB88-vdW": [-11.1, -5.9, -2.4], "RPBE": [5.6, 7.8, 9.3], "range": [20.9, 17.2, 14.6], "range_without_RPBE": [4.2, 3.5, 2.9]}}, "in_rev-vdW-DF2": {"bonded": "Co to 1 Al and 2 Co; C to 1 Co (×2)", "bonds_to_the_slab_Å": {"Co1–Al(s)": [2.45], "Co1–Co(s)": [2.57, 2.57], "C12–Co(s)": [1.83], "C14–Co(s)": [1.83]}, "own_bonds_Å": {"Co1–C2": 2.09, "Co1–C4": 2.08, "C2–C4": 1.43, "Co1–C6": 2.09, "C4–C6": 1.42, "Co1–C8": 2.17, "C6–C8": 1.43, "Co1–C10": 2.17, "C2–C10": 1.43, "C8–C10": 1.42, "Co1–C12": 1.94, "C12–O13": 1.2, "Co1–C14": 1.95, "C14–O15": 1.2}, "bader_charge_e": -0.93, "bader_charges_e": {"Co1": 0.25, "C2": -0.09, "C4": -0.08, "C6": -0.09, "C8": -0.11, "C10": -0.11, "C12": 0.59, "O13": -1.14, "C14": 0.6, "O15": -1.14}, "work_function_eV": {"clean": 5.01, "with_it": 4.71}, "d_band_centre_of_the_bonded_atoms_when_clean_eV": -0.72, "largest_move_of_a_slab_atom_Å": 0.2, "wavenumbers_cm-1": "50 57 60 78 99 131 165 182 231 239 307 319 347 381 398 428 482 492 537 566 588 802 810 815 821 854 907 917 987 1003 1040 1044 1114 1243 1337 1344 1397 1420 1682 1702 3089 3101 3141 3147 3163", "poses_and_their_eV_above_it_on_the_structures_mesh": [["Co to 1 Al and 2 Co; C to 1 Co (×2)", 0.0], ["Co to 2 Al and 2 Co; C to 1 Al and 2 Co (×2); O to 1 Co (×2)", 0.16], ["Co to 1 Al and 2 Co; C to 1 Al and 1 Co (×2); H to 1 Co (×2); C to 1 Co (×2)", 0.16]], "structure_Å": "Co1 0.00 0.00 2.01; C2 0.55 1.26 3.59; H3 1.55 1.66 3.70; C4 0.09 0.00 4.09; H5 0.68 -0.73 4.63; C6 -1.27 -0.15 3.67; H7 -1.90 -1.01 3.86; C8 -1.66 1.03 2.96; H9 -2.64 1.23 2.53; C10 -0.54 1.90 2.91; H11 -0.51 2.89 2.45; C12 -0.36 -1.89 1.74; O13 -0.37 -2.79 2.53; C14 1.91 -0.27 1.74; O15 2.76 -0.54 2.54; Al(s) -0.77 1.09 -0.04; Co(s) -0.68 -1.44 0.00; Co(s) 1.58 0.17 0.00"}, "doubts": ["Some of these results are doubtful; see the notes after them."], "notes_on_the_results": {"doubts": ["It had the program's warning on its electronic state: unconfirmed nonmagnetic state."]}, "run_times": ["a search for a fragment's poses with the learned potential PET-MAD (127 atoms): 2,824 s on 16 vCPUs (AMD EPYC).", "relaxations with a learned potential, and not DFT (127 atoms): 33 s on one shared H100.", "rev-vdW-DF2 relaxation of a slab, 4 runs (112 to 127 atoms): 90 to 666 s each on 16 vCPUs (AMD EPYC).", "rev-vdW-DF2 single point on a slab, with a search for lower electronic states, 3 runs (112 to 127 atoms): 39 to 3,295 s each on 16 vCPUs (AMD EPYC).", "r²SCAN+rVV10 single point on a slab, with a search for lower electronic states, 2 runs (112 to 127 atoms): 229 to 277 s each on 16 vCPUs (AMD EPYC).", "optB88-vdW single point on a slab, with a search for lower electronic states, 2 runs (112 to 127 atoms): 59 to 65 s each on 16 vCPUs (AMD EPYC).", "RPBE single point on a slab, with a search for lower electronic states, 2 runs (112 to 127 atoms): 37 to 51 s each on 16 vCPUs (AMD EPYC).", "rev-vdW-DF2 force constants of an adsorbate by finite differences in the DFT code, 3 runs (127 atoms): 1,295 to 1,419 s each on 16 vCPUs (AMD EPYC)."]}